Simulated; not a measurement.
{"formula": "IrVSe4", "space_group": "Cm", "property": "relaxed structure and formation energy", "method": {"name": "r²SCAN+rVV10", "program": "dft", "known_error": "On layered crystals in our tests, it missed measured formation enthalpies by 0.08 eV per atom and volumes by 1.9% on average. Its competing phases and elements may have used one too. Put on one zero, their energies agreed within 0.13 meV per atom in nine of ten, but about one magnetic run in fifty ended in another state."}, "notes": ["A learned potential took the relaxation's first steps, and DFT finished it. No distortion of lower symmetry was looked for, except any that an order of spins or orbitals brings, so the crystal may be unstable against one.", "The values with spin–orbit coupling rest on a further run, with no atom moved. All the others leave it out.", "The hull is built from a list of measured and predicted phases of these elements, in the same method. Most of those were relaxed by a learned potential and then loosely by DFT, which in a few left the potential's cell as it was.", "In our tests the cohesive energies of 22 transition metals missed by 0.4 eV per atom on average, and a compound carries its elements' errors in proportion.", "A label such as Se1 counts that element's sites, in the structure's order.", "The formation energy is relative to fcc Ir, bcc V and trigonal Se.", "Our list of phases has no other structure of this formula, so none was compared."], "caution": "Some of these results are doubtful; see the notes after them.", "structure": {"cell": {"a": 13.05, "b": 3.512, "c": 5.777, "beta": 110.95}, "sites": [["Ir", "2a", 0, 0, 0], ["V", "2a", 0.4915, 0, 0.596], ["Se", "2a", 0.1021, 0, 0.4609], ["Se", "2a", 0.3931, 0, 0.1149], ["Se", "2a", 0.634, 0, 0.9801], ["Se", "2a", 0.8579, 0, 0.5812]], "relaxed_in": "r²SCAN+rVV10", "before_relaxation": {"source": "a calculated one from the Alexandria database", "space_group": "Cm", "cell": {"a": 13.585, "b": 3.536, "c": 5.806, "beta": 101.68}, "sites": [["Ir", "2a", 0, 0, 0], ["V", "2a", 0.4922, 0, 0.6025], ["Se", "2a", 0.0949, 0, 0.4248], ["Se", "2a", 0.4018, 0, 0.1581], ["Se", "2a", 0.6245, 0, 0.9339], ["Se", "2a", 0.8676, 0, 0.6331]]}}, "values": {"formation_energy_eV_per_atom": -0.637, "energy_above_hull_meV_per_atom": 8, "cohesive_energy_eV_per_atom": 4.53, "band_gap_eV": 0.0, "states_at_fermi_level_per_eV_per_atom": 0.06, "unenhanced_sommerfeld_coefficient_mJ_per_K2_per_mol_of_atoms": 0.15, "density_g_per_cm3": 7.51, "volume_Å3_per_atom": 20.6, "magnetic_order": "none", "formation_energy_with_spin_orbit_eV_per_atom": -0.633, "band_gap_with_spin_orbit_eV": 0.0, "states_at_fermi_level_with_spin_orbit_per_eV_per_atom": 0.09, "dimensions_of_bonding": 2, "is_polar": true, "nearest_neighbours_Å": {"V–Se": 2.33, "Ir–Se": 2.47}, "neighbours": {"Ir": "6 Se at 2.47 to 2.52 Å and 2 V at 2.89 Å [IrSe₆ octahedron, angles 82 to 104°]", "V": "6 Se at 2.33 to 2.61 Å and 2 Ir at 2.89 Å [VSe₆ octahedron, uneven bonds, angles 78 to 110°]", "Se1": "1 Ir at 2.52 Å and 2 V at 2.57 Å", "Se2": "2 Ir at 2.48 Å and 1 V at 2.61 Å", "Se3": "1 V at 2.33 Å and 2 Ir at 2.51 Å", "Se4": "2 V at 2.45 Å and 1 Ir at 2.47 Å"}, "shortest_distances_of_other_pairs_Å": {"Ir–Ir": 3.51, "V–V": 3.51}, "lowest_mixture_of_other_formulas": [{"formula": "V5Se8", "space_group": "C2/m", "share_of_atoms": 0.433, "formation_energy_eV_per_atom": -0.987, "structure_is_from": "the Materials Project"}, {"formula": "Ir3Se8", "space_group": "R-3", "share_of_atoms": 0.367, "formation_energy_eV_per_atom": -0.366, "structure_is_from": "the Materials Project"}, {"formula": "IrSe2", "space_group": "Pnma", "share_of_atoms": 0.2, "formation_energy_eV_per_atom": -0.414, "structure_is_from": "the Materials Project"}], "energy_above_that_mixture_meV_per_atom": 8}, "notes_on_the_results": {"notes": ["The states at the Fermi level are averaged over about 0.1 eV. Its bands overlap so little that this average may be what gives it most of them, so they and the Sommerfeld coefficient are only rough.", "Through its 6 Se, Ir shares edges with 2 Ir and 4 V. Through its 6 Se, V shares edges with 4 Ir and 2 V.", "The strongest bonds, judged by their lengths, form layers, and the shortest contact between those is Se–Se at 3.61 Å.", "No lower state came from starting with parallel or opposed spins.", "Any gap is under 0.05 eV, as the valence and conduction bands touch or nearly do. They are at most 0.04 eV apart.", "With spin–orbit coupling it has no gap, as the valence and conduction bands overlap by at least 0.02 eV.", "Its bands, in r²SCAN+rVV10, touch or overlap only slightly, and that functional can close a real gap."]}, "run_times": {"relaxation_and_ground_state": ["The learned potential PET-OMat, first guess at the structure, which DFT may not use (6 atoms): 11 s on 4 vCPUs (AMD EPYC).", "r²SCAN+rVV10 single point, 4 runs (6 atoms): from 14 s (288 k-points, light settings) to 28 s (384 k-points) on 4 vCPUs (AMD EPYC), summing to 81 s.", "r²SCAN+rVV10 single point, 7 runs (spin-polarised, light settings): from 11 s (6 atoms, 288 k-points) to 40 s (12 atoms, 144 k-points) on 16 vCPUs (AMD EPYC), summing to 2.7 min.", "r²SCAN+rVV10 relaxation, 3 runs (6 atoms): from 14 s (160 k-points, 6 steps) to 31 s (768 k-points, 6 steps) on 16 vCPUs (AMD EPYC), summing to 62 s.", "r²SCAN+rVV10 single point with band energies, 2 runs (6 atoms, 384 k-points): 21 s (bands at 498 k-points) and 55 s (bands at 1,714 k-points) on 16 vCPUs (AMD EPYC).", "r²SCAN+rVV10 single point with band energies (6 atoms, 384 k-points, bands at 32 k-points): 20 s on 4 vCPUs (AMD EPYC).", "r²SCAN+rVV10 single point with density of states (6 atoms, 225 k-points, 1,800-point k-mesh for the density of states): 23 s on 16 vCPUs (AMD EPYC).", "r²SCAN+rVV10+SOC single point with density of states (6 atoms, 225 k-points, 1,800-point k-mesh for the density of states): 3.1 min on 16 vCPUs (AMD EPYC).", "r²SCAN+rVV10+SOC single point with band energies (6 atoms, 225 k-points, bands at 14 k-points): 21 s on 16 vCPUs (AMD EPYC).", "Together these used 2.5 vCPU-hours."]}}